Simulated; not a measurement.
{"formula": "Sr4PtAsO", "space_group": "I4mm", "property": "Bader charges", "method": {"name": "r²SCAN+rVV10, with Bader's analysis of the density", "program": "our DFT code", "known_error": "In our tests on over 100 crystals, our DFT code's and VASP's mean charges of an element differed by 0.01 e in the median, and by about 0.3 e at most, in perchlorates, where our DFT code's match a calculation with all the electrons."}, "notes": ["Sites are numbered by element in the order of the structure's list, and are given only where an element's atoms differ by 0.05 e or more.", "A Bader charge is not an oxidation state: in a salt it's usually smaller, and in an alloy it also counts how the atoms share the space.", "Our own script averages the atoms' charges, and gives any maximum of the density on a bond between two like atoms of a non-metal or metalloid to those atoms.", "Electrons between the atoms, as in an electride, count as an atom's unless the density has a maximum there.", "The values leave out spin–orbit coupling."], "structure": {"cell": {"a": 4.839, "c": 15.873}, "sites": [["Sr", "2a", 0, 0, 0], ["Sr", "2a", 0, 0, 0.3495], ["Sr", "4b", 0, 0.5, 0.1768], ["Pt", "2a", 0, 0, 0.811], ["As", "2a", 0, 0, 0.5424], ["O", "2a", 0, 0, 0.1681]], "relaxed_in": "r²SCAN+rVV10", "starting_structure": "a calculated one from the Alexandria database"}, "values": {"mean_charges_e": {"Sr": 1.38, "Pt": -2.0, "As": -2.01, "O": -1.53}, "charges_of_unlike_sites_e": {"Sr1": 1.43, "Sr2": 1.35, "Sr3": 1.38}, "mean_basin_volumes_Å3": {"Sr": 19.8, "Pt": 45.6, "As": 45.5, "O": 15.6}}, "ground_state": {"method": "r²SCAN+rVV10", "program": "our DFT code", "energy_above_hull_meV_per_atom": 83, "magnetic_order": "none"}, "run_times": {"this_property": ["Our DFT code, r²SCAN+rVV10 single point with Bader charges (7 atoms, 512 k-points): 35 s on 4 vCPUs (AMD EPYC)."]}}